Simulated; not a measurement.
{"material": "amorphous Zr₀.₉Si₀.₁O₁.₂₂N₀.₅₂ on monolayer MoS₂", "family": "amorphous insulators on monolayer channels", "design": {"channel": "MoS2", "host": "Zr", "guest": "Si", "share": 0.1, "nitrogen": 0.3}, "what": "one periodic stack of amorphous Zr₀.₉Si₀.₁O₁.₂₂N₀.₅₂ and monolayer MoS₂, with two interfaces", "formula": "Mo12Zr36H8N22O51S24Si4", "method": "A stack is periodic, with one perfect trigonal prismatic sheet of 12 formula units between the two faces of a film of the insulator. The film was melted and quenched alone by the learned potential PET-MAD, with every mass set to 25 u, and four hydrogens on each face, which extra anions balance (two H₂O in an oxide). Restraints kept it within 21 Å, the anions apart, and each hydrogen on an anion near its face. That potential, with D3's dispersion, laid the sheet on the film and set the stack's height. Then r²SCAN+rVV10 relaxed its atoms for up to about eight steps at Γ, and r²SCAN at one other k-point lined up the sheet and the film's middle by the potentials at their atoms. The insulator's edges are medians over 6 cells of the glass alone, which PET-MAD quenched and r²SCAN relaxed. They are from PBE0 with 1/ε∞ of exact exchange, in one snapshot of PET-MAD's zero-point and 300 K vibrations. The sheet is cut from the 2H crystal, as r²SCAN+rVV10 relaxes that. Its edges are the free sheet's in HSE06, each moved as spin–orbit coupling moves r²SCAN's. The code is our DFT code, but for the crystal, the spin–orbit shifts and the glass's ε∞, which are VASP's.", "check_against_measurements": {"summary": "This method failed its check, against 20 barriers for holes by photoemission on MoS₂ and WS₂ of one or more layers. A change of insulator was 1.31 eV off (root mean square), where 0.5 was allowed and predicting no change gives 1.28. The values were 1.0 eV off, and the worst, one each of TiO₂ and ZnO, 2.5 eV. Three changes of channel on silica were 0.95 eV off, against 0.57. Six conduction edges by internal photoemission were from 0.4 eV too low to 1.4 eV too high. These figures are from before hydrogen was tethered to the anions in the melt. The channel's gap, which the barrier for electrons subtracts, is unchecked, as are the density, the permittivity and the bonds.", "properties": {}}, "caveats": ["The barriers rest on the dipoles of the film's faces, which the potential and the assumed amount of hydrogen set, and the standard errors leave that out. The potential feels no long-range field, and nothing keeps a film unpolarised. So a stack's barriers are for the film's middle, between faces whose own can differ by 2 eV. An insulator that is grown on a sheet may meet it quite differently, and its screening of the sheet's gap isn't included.", "A stack has a gap if r²SCAN gives it over 0.3 eV at its one k-point. The others are averaged in, and the mean is unsound if they are the majority.", "By our own rule, a cell is partly crystallised if its cations' strongest Bragg peak is over half a perfect crystal's. Glassy ones have 0.15 to 0.4 of it, and some lie between.", "The hybrid's gaps of these glasses can miss those of real films by about 2 eV either way. Silica's is 9.9 eV against a measured 8.9 (Afanas'ev and Stesmans, 2000).", "The quick quench leaves defects in some films, such as molecules of water, or silicon with under four anions."], "against_photoemission": "This very pair wasn't compared. In the check's ZrO₂ on monolayer MoS₂, the barrier for holes is 1.51 eV below one group's measured value. In the check's ZrO₂ on multilayer MoS₂, the barrier for holes is 0.23 eV above one group's measured value. Those two groups' measurements conflict by about 1.7 eV, once the calculated change with thickness is allowed for. Nitrogen moves the valence edge, and this design may miss by another amount.", "this_stack": {"electron_barrier_ev": 1.437, "hole_barrier_ev": 0.536, "r2scan_gap_at_one_k_point_ev": 1.383}, "mean_of_all_stacks": {"electron_barrier_ev": 1.735, "hole_barrier_ev": 0.237, "percent_with_a_gap": 100.0}, "partly_crystallised": false, "strongest_bragg_peak_of_the_cations": 0.281, "closest_pair_across_without_hydrogen": {"atoms": "S–N", "angstrom": 2.97}, "hydrogens_on_no_anion": 0, "oxygens_with_two_or_more_hydrogens": 1, "silicons_with_under_four_anions": 1, "quench_ps": 14.4, "structure_from_learned_potential": {"lattice_angstrom": [[11.0, 0.0, 0.0], [-5.5, 9.526, 0.0], [0.0, 0.0, 23.536]], "sites_fractional": [["Mo", 0.1553, 0.6488, 0.0637], ["S", 0.8214, 0.3155, 0.9972], ["S", 0.8182, 0.3108, 0.1284], ["Mo", 0.3224, 0.983, 0.0636], ["S", 0.988, 0.6484, 0.9981], ["S", 0.9881, 0.6482, 0.1297], ["Mo", 0.1559, 0.1489, 0.0635], ["S", 0.8224, 0.8146, 0.998], ["S", 0.8215, 0.8159, 0.1302], ["Mo", 0.3212, 0.4803, 0.0635], ["S", 0.9893, 0.1489, 0.9973], ["S", 0.9901, 0.1497, 0.1294], ["Mo", 0.488, 0.815, 0.0634], ["S", 0.1546, 0.4817, 0.9977], ["S", 0.1553, 0.4826, 0.1294], ["Mo", 0.4887, 0.3153, 0.0635], ["S", 0.1552, 0.9819, 0.9977], ["S", 0.1568, 0.9835, 0.1298], ["Mo", 0.6563, 0.6477, 0.0643], ["S", 0.3219, 0.3148, 0.9974], ["S", 0.3221, 0.3149, 0.1298], ["Mo", 0.8233, 0.9825, 0.0635], ["S", 0.4903, 0.6479, 0.9987], ["S", 0.4873, 0.647, 0.1293], ["Mo", 0.6532, 0.1484, 0.0624], ["S", 0.3215, 0.8159, 0.9977], ["S", 0.323, 0.8164, 0.1296], ["Mo", 0.8206, 0.4804, 0.0641], ["S", 0.4872, 0.1489, 0.9969], ["S", 0.489, 0.1495, 0.1294], ["Mo", 0.989, 0.8159, 0.0643], ["S", 0.656, 0.4821, 0.9979], ["S", 0.6547, 0.4809, 0.1302], ["Mo", 0.9877, 0.3144, 0.0637], ["S", 0.6553, 0.9813, 0.9971], ["S", 0.656, 0.9841, 0.1284], ["O", 0.3762, 0.7969, 0.756], ["Si", 0.335, 0.1269, 0.6939], ["N", 0.9486, 0.885, 0.3566], ["O", 0.0037, 0.3595, 0.5001], ["O", 0.268, 0.7582, 0.641], ["O", 0.7888, 0.1672, 0.6077], ["Zr", 0.6481, 0.2465, 0.6089], ["O", 0.0176, 0.3302, 0.8525], ["Zr", 0.8351, 0.565, 0.6468], ["N", 0.6061, 0.0598, 0.3858], ["Zr", 0.296, 0.3037, 0.3054], ["O", 0.3783, 0.6865, 0.3048], ["Zr", 0.0132, 0.5536, 0.5239], ["O", 0.5674, 0.7022, 0.796], ["O", 0.7126, 0.525, 0.38], ["N", 0.518, 0.0196, 0.6203], ["O", 0.5221, 0.3123, 0.8095], ["Zr", 0.6686, 0.7237, 0.7255], ["Zr", 0.0038, 0.8782, 0.6966], ["Zr", 0.3164, 0.9361, 0.5934], ["O", 0.1356, 0.5615, 0.7882], ["O", 0.9157, 0.4451, 0.5967], ["Zr", 0.6682, 0.9265, 0.6036], ["N", 0.3973, 0.7853, 0.4212], ["O", 0.0733, 0.7446, 0.3658], ["N", 0.6902, 0.2379, 0.5109], ["O", 0.2244, 0.3968, 0.2564], ["Si", 0.7687, 0.0799, 0.3773], ["N", 0.6538, 0.9088, 0.6925], ["O", 0.4953, 0.2033, 0.4195], ["Zr", 0.5694, 0.5431, 0.5357], ["O", 0.4921, 0.352, 0.4967], ["Si", 0.5996, 0.5106, 0.3291], ["N", 0.2534, 0.9539, 0.7016], ["Zr", 0.8127, 0.198, 0.2563], ["N", 0.8697, 0.9001, 0.7527], ["O", 0.8617, 0.0497, 0.2472], ["O", 0.8519, 0.4196, 0.8023], ["O", 0.8175, 0.7544, 0.6508], ["Zr", 0.4917, 0.1503, 0.3261], ["O", 0.927, 0.8621, 0.4707], ["O", 0.9637, 0.2934, 0.747], ["N", 0.2212, 0.6024, 0.5395], ["Zr", 0.034, 0.0478, 0.4154], ["O", 0.1903, 0.3972, 0.4291], ["Zr", 0.9952, 0.3675, 0.4019], ["O", 0.6629, 0.1206, 0.7581], ["O", 0.138, 0.1958, 0.3575], ["Si", 0.992, 0.4081, 0.7983], ["Zr", 0.241, 0.842, 0.4221], ["O", 0.9669, 0.1294, 0.6705], ["O", 0.5434, 0.353, 0.2994], ["N", 0.8756, 0.1113, 0.4355], ["Zr", 0.9043, 0.7037, 0.4152], ["Zr", 0.895, 0.8271, 0.5547], ["N", 0.1673, 0.1884, 0.5118], ["O", 0.3464, 0.6614, 0.8851], ["O", 0.6886, 0.6503, 0.2906], ["O", 0.0661, 0.9494, 0.6114], ["O", 0.0679, 0.7238, 0.4718], ["Zr", 0.1318, 0.8987, 0.3026], ["O", 0.3409, 0.9338, 0.3414], ["O", 0.7146, 0.9258, 0.3451], ["Zr", 0.8355, 0.0593, 0.7364], ["O", 0.6057, 0.823, 0.2424], ["Zr", 0.1614, 0.5407, 0.2704], ["N", 0.5888, 0.082, 0.2719], ["Zr", 0.1397, 0.1613, 0.6041], ["O", 0.9535, 0.6808, 0.5752], ["Zr", 0.8274, 0.8657, 0.2832], ["O", 0.4633, 0.589, 0.6833], ["O", 0.9943, 0.8729, 0.245], ["N", 0.5105, 0.2167, 0.6905], ["N", 0.4406, 0.4811, 0.3522], ["O", 0.2934, 0.1113, 0.2918], ["N", 0.8612, 0.232, 0.3403], ["O", 0.1582, 0.743, 0.2537], ["O", 0.1393, 0.5182, 0.6804], ["N", 0.3486, 0.9529, 0.5043], ["O", 0.3248, 0.428, 0.7961], ["N", 0.9544, 0.4152, 0.2402], ["Zr", 0.8515, 0.1612, 0.5183], ["N", 0.6312, 0.4391, 0.6041], ["Zr", 0.9668, 0.3281, 0.6569], ["Zr", 0.3639, 0.6255, 0.8063], ["O", 0.1166, 0.3419, 0.5991], ["Zr", 0.4806, 0.412, 0.6645], ["O", 0.688, 0.7519, 0.5597], ["N", 0.9842, 0.6889, 0.71], ["O", 0.3298, 0.1291, 0.5819], ["O", 0.6314, 0.956, 0.5147], ["O", 0.2079, 0.0191, 0.4251], ["N", 0.2687, 0.2291, 0.6786], ["O", 0.8858, 0.0188, 0.5649], ["N", 0.4319, 0.5742, 0.4807], ["Zr", 0.4257, 0.7438, 0.5053], ["Zr", 0.1736, 0.7077, 0.7187], ["Zr", 0.5513, 0.0554, 0.4666], ["O", 0.8933, 0.4709, 0.4389], ["O", 0.7495, 0.581, 0.4895], ["Zr", 0.5095, 0.8905, 0.3216], ["Zr", 0.5044, 0.9784, 0.7109], ["N", 0.135, 0.5242, 0.3537], ["O", 0.4741, 0.7555, 0.5922], ["Zr", 0.3386, 0.5784, 0.3862], ["Zr", 0.6728, 0.3826, 0.4533], ["Zr", 0.3045, 0.5827, 0.6255], ["O", 0.6622, 0.5175, 0.7174], ["Zr", 0.3275, 0.1511, 0.4922], ["O", 0.7869, 0.3591, 0.6816], ["O", 0.3814, 0.4514, 0.587], ["Zr", 0.6681, 0.324, 0.7593], ["Zr", 0.224, 0.4081, 0.512], ["H", 0.6169, 0.8776, 0.2079], ["H", 0.1114, 0.7362, 0.218], ["H", 0.9039, 0.4698, 0.2315], ["H", 0.5367, 0.7254, 0.2356], ["H", 0.4587, 0.3492, 0.814], ["H", 0.2328, 0.3464, 0.7943], ["H", 0.4103, 0.6794, 0.9161], ["H", 0.0449, 0.3779, 0.8885]]}, "structure_after_r2scan": {"lattice_angstrom": [[11.0, 0.0, 0.0], [-5.5, 9.526, 0.0], [0.0, 0.0, 23.536]], "sites_fractional": [["Mo", 0.1518, 0.6342, 0.0626], ["S", 0.8186, 0.3017, 0.9959], ["S", 0.8148, 0.2963, 0.1287], ["Mo", 0.3185, 0.9677, 0.0621], ["S", 0.9843, 0.6336, 0.9968], ["S", 0.9853, 0.6343, 0.1292], ["Mo", 0.1524, 0.1346, 0.0621], ["S", 0.8192, 0.8007, 0.9963], ["S", 0.8184, 0.8019, 0.1293], ["Mo", 0.3176, 0.4665, 0.0623], ["S", 0.9856, 0.1348, 0.9958], ["S", 0.9866, 0.1344, 0.1285], ["Mo", 0.4844, 0.8, 0.0618], ["S", 0.1504, 0.4669, 0.9962], ["S", 0.1516, 0.4677, 0.129], ["Mo", 0.4852, 0.301, 0.0622], ["S", 0.151, 0.9669, 0.996], ["S", 0.1534, 0.9687, 0.1287], ["Mo", 0.6529, 0.6343, 0.0629], ["S", 0.3186, 0.301, 0.9957], ["S", 0.3186, 0.3005, 0.1289], ["Mo", 0.8194, 0.9679, 0.0621], ["S", 0.4863, 0.6329, 0.9967], ["S", 0.484, 0.6331, 0.1286], ["Mo", 0.6501, 0.1339, 0.0611], ["S", 0.3175, 0.8006, 0.9959], ["S", 0.3197, 0.8015, 0.1287], ["Mo", 0.8178, 0.4665, 0.0633], ["S", 0.4838, 0.1345, 0.9952], ["S", 0.4847, 0.1342, 0.1284], ["Mo", 0.9853, 0.8013, 0.063], ["S", 0.6531, 0.4679, 0.9964], ["S", 0.6509, 0.4668, 0.1295], ["Mo", 0.9844, 0.3004, 0.0627], ["S", 0.6517, 0.9667, 0.9953], ["S", 0.6516, 0.9683, 0.127], ["O", 0.3753, 0.7968, 0.755], ["Si", 0.3304, 0.1288, 0.6961], ["N", 0.9528, 0.8923, 0.3582], ["O", 0.0068, 0.3699, 0.4982], ["O", 0.2639, 0.7663, 0.6411], ["O", 0.7886, 0.1689, 0.6073], ["Zr", 0.6514, 0.2536, 0.6079], ["O", 0.0183, 0.3388, 0.8541], ["Zr", 0.8345, 0.5678, 0.6477], ["N", 0.6106, 0.0669, 0.3865], ["Zr", 0.2945, 0.3066, 0.3054], ["O", 0.3804, 0.6918, 0.305], ["Zr", 0.017, 0.5608, 0.5252], ["O", 0.5668, 0.7014, 0.7967], ["O", 0.7147, 0.5371, 0.3826], ["N", 0.5196, 0.0282, 0.6212], ["O", 0.5238, 0.3154, 0.812], ["Zr", 0.6694, 0.7259, 0.7262], ["Zr", 0.0035, 0.8839, 0.6974], ["Zr", 0.3194, 0.9423, 0.5916], ["O", 0.1343, 0.5637, 0.7864], ["O", 0.9065, 0.4431, 0.5959], ["Zr", 0.673, 0.936, 0.605], ["N", 0.4039, 0.7907, 0.4212], ["O", 0.0778, 0.7512, 0.3668], ["N", 0.6958, 0.248, 0.5118], ["O", 0.2242, 0.4037, 0.2572], ["Si", 0.7726, 0.0851, 0.3783], ["N", 0.6519, 0.9124, 0.6936], ["O", 0.5009, 0.2108, 0.4202], ["Zr", 0.5697, 0.547, 0.5375], ["O", 0.494, 0.3584, 0.4973], ["Si", 0.6031, 0.5159, 0.3301], ["N", 0.2501, 0.9571, 0.7073], ["Zr", 0.8169, 0.2024, 0.2574], ["N", 0.8662, 0.901, 0.7538], ["O", 0.8612, 0.0512, 0.246], ["O", 0.8517, 0.4238, 0.8026], ["O", 0.817, 0.7591, 0.6507], ["Zr", 0.4962, 0.1574, 0.3273], ["O", 0.9327, 0.8696, 0.472], ["O", 0.9634, 0.2968, 0.7474], ["N", 0.2264, 0.6079, 0.5401], ["Zr", 0.0386, 0.0571, 0.4186], ["O", 0.1927, 0.4038, 0.4289], ["Zr", 0.9972, 0.3764, 0.4021], ["O", 0.6613, 0.1247, 0.7589], ["O", 0.1384, 0.2007, 0.3579], ["Si", 0.9913, 0.4115, 0.7985], ["Zr", 0.2456, 0.8462, 0.4229], ["O", 0.9612, 0.1286, 0.6718], ["O", 0.5566, 0.3604, 0.3013], ["N", 0.8777, 0.1181, 0.4371], ["Zr", 0.9089, 0.7125, 0.4158], ["Zr", 0.8922, 0.826, 0.5554], ["N", 0.1654, 0.1902, 0.5083], ["O", 0.3367, 0.6441, 0.8826], ["O", 0.69, 0.6548, 0.291], ["O", 0.0676, 0.9485, 0.6113], ["O", 0.0728, 0.7304, 0.4732], ["Zr", 0.1348, 0.9062, 0.3048], ["O", 0.3457, 0.9397, 0.3418], ["O", 0.7181, 0.9307, 0.3467], ["Zr", 0.8329, 0.0617, 0.7379], ["O", 0.6061, 0.8247, 0.2447], ["Zr", 0.1634, 0.5486, 0.2717], ["N", 0.5944, 0.0876, 0.2731], ["Zr", 0.1351, 0.1583, 0.6019], ["O", 0.9555, 0.6838, 0.5768], ["Zr", 0.8295, 0.8697, 0.2847], ["O", 0.4626, 0.5948, 0.6838], ["O", 0.9963, 0.8763, 0.2467], ["N", 0.5065, 0.2201, 0.6923], ["N", 0.441, 0.4818, 0.3518], ["O", 0.2985, 0.1185, 0.292], ["N", 0.8672, 0.236, 0.3406], ["O", 0.1585, 0.7473, 0.2547], ["O", 0.1375, 0.5225, 0.6774], ["N", 0.356, 0.9594, 0.5036], ["O", 0.3209, 0.424, 0.7893], ["N", 0.957, 0.4205, 0.2384], ["Zr", 0.864, 0.1705, 0.5206], ["N", 0.6277, 0.4437, 0.6055], ["Zr", 0.9664, 0.3309, 0.6568], ["Zr", 0.3637, 0.6226, 0.8021], ["O", 0.0992, 0.329, 0.5946], ["Zr", 0.4752, 0.4136, 0.6657], ["O", 0.6848, 0.7579, 0.5597], ["N", 0.9814, 0.6936, 0.7106], ["O", 0.3277, 0.1317, 0.5795], ["O", 0.6401, 0.9661, 0.5161], ["O", 0.2124, 0.0237, 0.4243], ["N", 0.2633, 0.228, 0.6767], ["O", 0.8939, 0.0232, 0.5659], ["N", 0.4342, 0.5778, 0.4815], ["Zr", 0.436, 0.7509, 0.5049], ["Zr", 0.1715, 0.7128, 0.7191], ["Zr", 0.5607, 0.0646, 0.4678], ["O", 0.8944, 0.4809, 0.4387], ["O", 0.7519, 0.5901, 0.4926], ["Zr", 0.5127, 0.8963, 0.3227], ["Zr", 0.5024, 0.9836, 0.7117], ["N", 0.1391, 0.5344, 0.3551], ["O", 0.475, 0.7691, 0.5933], ["Zr", 0.3427, 0.5832, 0.3866], ["Zr", 0.6766, 0.3928, 0.4547], ["Zr", 0.3105, 0.5973, 0.6256], ["O", 0.6601, 0.52, 0.7184], ["Zr", 0.3319, 0.1571, 0.4906], ["O", 0.7858, 0.3626, 0.682], ["O", 0.3757, 0.455, 0.5883], ["Zr", 0.6675, 0.3285, 0.76], ["Zr", 0.225, 0.4128, 0.5119], ["H", 0.6165, 0.8776, 0.2098], ["H", 0.1001, 0.7344, 0.2218], ["H", 0.9015, 0.4718, 0.2325], ["H", 0.5345, 0.7266, 0.2399], ["H", 0.4554, 0.3462, 0.8152], ["H", 0.229, 0.3424, 0.7858], ["H", 0.4057, 0.6626, 0.9116], ["H", 0.0645, 0.3968, 0.8866]]}, "definitions": "The barrier for holes is the channel's valence edge less the insulator's, and that for electrons is the insulator's conduction edge less the channel's. By our own rule, the glass's valence edge passes over one filled level for every 20 anions, which in oxides usually puts it 0.2 to 0.7 eV under the highest, and with nitrogen can put it further. Its conduction edge passes over up to as many empty levels that are spread over fewer than ten atoms.", "run_times": ["r²SCAN and HSE06 on the channel in our DFT code, 2 runs (3 to 12 atoms): 8 to 30 s each on 16 vCPUs (AMD EPYC, Intel Xeon).", "melt, quench and vibrations of the glass with PET-MAD, 6 runs (104 atoms): 946 to 2,155 s each on 4 vCPUs (AMD EPYC, Intel Xeon).", "r²SCAN relaxation of the glass in our DFT code, 6 runs (104 atoms): 159 to 1,494 s each on 16 vCPUs (AMD EPYC, Intel Xeon).", "levels of the glass in our DFT code, once with HSE06 and twice with dielectric-dependent PBE0, 6 runs (104 atoms): 212 to 431 s each on 16 vCPUs (AMD EPYC).", "melt and quench of the film with PET-MAD, 16 runs (121 atoms): 1,319 to 2,194 s each on 4 vCPUs (AMD EPYC, Intel Xeon).", "relaxation of the sheet on the film with PET-MAD and D3, 16 runs (157 atoms): 412 to 979 s each on 4 vCPUs (AMD EPYC).", "r²SCAN+rVV10 relaxation of the stack in our DFT code, 16 runs (157 atoms): 68 to 267 s each on 16 vCPUs (AMD EPYC, Intel Xeon)."]}